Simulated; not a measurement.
{"formula": "HfRhAu", "space_group": "I4mm", "property": "optical response and colour of a metal", "method": {"name": "r²SCAN", "program": "dft", "known_error": "In our tests on 21 metals, its reflectance near 633 nm missed the measured one by 4 percentage points in the median, but by 19 to 28 in copper, TiN and AuAl₂, and in an earlier test by 38 in VN."}, "notes": ["The spectrum is that of independent particles, without local fields or spin–orbit coupling. The free electrons' damping isn't calculated, but taken as 0.1 eV. The transitions between bands are smeared by 0.1 eV, and their lifetimes, which would smooth peaks and dips, are left out.", "A reflectance is a flat surface's at normal incidence, and the colour is that of its mirror reflection in daylight. They and ε are means over polarisations. The film is free-standing and has that mean ε, and the sunlight is AM1.5G. The sphere is far smaller than the wavelength, and a value for a range is a mean over photon energy.", "r²SCAN puts the filled d bands of Au too high, so any transitions from them begin too low, in a true metal by some tenths of an eV.", "The lowest plasmon is taken as the first energy at which ε₁ rises through zero with an ε₂ under 2, or under 5 if that zero is sharp. The strongest peak of energy loss can lie far higher. Over 8 eV ε₁ often grazes zero, so the plasmon can be many eV wide, and another zero could have counted. Its energy hasn't been tested against measurement."], "structure": {"cell": {"a": 3.405, "c": 8.925}, "sites": [["Hf", "2a", 0, 0, 0], ["Rh", "2a", 0, 0, 0.3557], ["Au", "2a", 0, 0, 0.675]], "relaxed_in": "r²SCAN", "starting_structure": "a calculated one from the Open Quantum Materials Database"}, "values": {"unscreened_plasma_energy_of_free_electrons_eV": 3.42, "least_unscreened_plasma_energy_over_polarisations_eV": 2.74, "polarisation_of_plasmon_and_onset": "across c", "lowest_plasmon_eV": 11.56, "interband_onset_eV": null, "reflectance_percent": {"450 nm": 44, "550 nm": 41, "633 nm": 39, "650 nm": 39}, "permittivity_at_633_nm": {"ε1": 11, "ε2": 11}, "interband_ε2": {"0.5 eV": 48, "0.75 eV": 36, "1 eV": 26, "1.25 eV": 16, "1.5 eV": 6.5, "2 eV": 10, "3 eV": 16, "5 eV": 14}, "colour_CIELAB": {"L*": 70, "a*": -1, "b*": -3, "C*": 3}, "sunlight_absorbed_by_an_opaque_piece_percent": 53, "daylight_through_a_10_nm_film_percent": 32, "width_of_hyperbolic_range_eV": 0.0, "absorption_of_a_small_sphere_in_water_um2_per_um3": {"400 to 700 nm": 8.0, "700 to 1350 nm": 8.0}, "mean_interband_ε2_from_800_to_2500_nm": 25}, "ground_state": {"method": "r²SCAN", "program": "dft", "energy_above_hull_meV_per_atom": 37, "magnetic_order": "none"}, "notes_on_the_results": {"notes": ["The free electrons' plasma energy is 3.42 eV (3.7 across c and 2.7 along c). The plasmon is given for light polarised across c, where the crystal conducts best. That polarisation's ε₁ first rises through zero at 1.42 eV, but with an ε₂ of 8.1 that is too damped to count as a plasmon. The lowest zero that is sharp, or has little loss, is the plasmon at 11.56 eV.", "Up to 8 eV, the mean ε₂ of the transitions between bands has a local peak of 26 at 3.4 eV. For light polarised across c, the ε₂ of the transitions between bands is already over 1 at 0.3 eV, the lowest energy that is looked at, so no onset is given. A clear window, in which it stays under 1 just above the plasmon, is looked for only where the plasmon lies under 5 eV.", "Between 0.5 and 5 eV, a small sphere of it in water absorbs with its most prominent peak at 1.40 eV, where its cross-section for each volume is 17 μm² per μm³ and ε is −1.2 + 8.3i. By 5 eV that cross-section has risen further, to 39. The sphere's plasmon needs ε₁ near −3.5 and a small ε₂.", "From 4.14 eV to 5.10 eV, ε₁ is negative for one polarisation and positive for another, and that is the widest of several such stretches. But to count as hyperbolic it has to be larger in size than ε₂ in both, and no such range is 0.05 eV wide. Within that stretch it comes nearest at 4.52 eV, where ε is −3.6 + 15i across c and 6.1 + 14i along c."]}, "run_times": {"this_property": ["r²SCAN single point with independent-particle optics (3 atoms, 1,125 k-points, 59 bands, k·p interpolation between the k-points): 23 s on 4 vCPUs (AMD EPYC)."]}}